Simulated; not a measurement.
{"formula": "Sr3BCNCl2", "space_group": "Pnma", "property": "orbital make-up of the electronic states", "method": {"name": "r²SCAN, with Löwdin's projections of the states", "program": "our DFT code", "known_error": "In our tests on 61 crystals, our DFT code and VASP agreed within 0.05 eV on a centre and 1 point on a share nine times in ten, but another choice of orbitals often changes a share by 10 to 60% of itself, and typically moves a centre by 0.1 eV, or by 0.3 for an early metal's d and 0.7 for a metal's p."}, "notes": ["Our DFT code projects the states on free atoms' orbitals, made orthogonal by Löwdin's method, and our own script averages over energy, so counts and shares are approximate.", "A shell's centre is the mean energy of the middle 80% of its filled states, over all its element's atoms, and its marks are the means around their 10% and 90% points. Its count includes its share of the bonds, so a formally empty shell has one too.", "Energies are from the valence-band top, and states are counted down to −12 eV. A shell may have gaps between its marks, so its centre is a mean and needn't be a level. Weight in a distant band can pull a mark far out, and the centre too.", "The shares of the highest filled and the lowest empty state are means over any states that are degenerate with them. Those within 0.3 eV can differ, since a flatter band nearby can outweigh that state.", "The rest of the states lies in shells that aren't named, such as most elements' outer s, or in no orbital, as between the atoms. Most metals' empty p shells aren't projected on, so their neighbours' counts and shares take in part of that weight.", "The empty d shell of Sr is projected on for the shares, and not for the counts.", "The d shell of Sr is wide enough to take in part of the neighbours' states, so its weight in the filled states can be too high.", "The remaining notes are on the crystal's structure and ground state.", "The gap in r²SCAN is typically 20 to 30% too narrow, by our tests."], "caution": "Some of these results are doubtful; see the notes after them.", "values": {"filled_shells": {"B 2p": {"electrons_per_atom": 2.1, "centre_eV": -4.05, "lower_mark_eV": -10.2, "upper_mark_eV": -1.8}, "C 2p": {"electrons_per_atom": 4.0, "centre_eV": -1.09, "lower_mark_eV": -3.1, "upper_mark_eV": -0.1}, "N 2p": {"electrons_per_atom": 4.5, "centre_eV": -2.78, "lower_mark_eV": -4.2, "upper_mark_eV": -0.3}, "Cl 3p": {"electrons_per_atom": 5.8, "centre_eV": -4.66, "lower_mark_eV": -5.4, "upper_mark_eV": -3.9}}, "shares_within_0.3_eV_of_the_valence_band_top_percent": {"C 2p": 50, "N 2p": 23, "Sr 4d": 19, "B 2p": 4, "Cl 3p": 1, "the rest": 4}, "shares_within_0.3_eV_of_the_conduction_band_bottom_percent": {"Sr 4d": 73, "B 2p": 5, "N 2p": 3, "C 2p": 2, "Cl 3p": 1, "the rest": 15}, "shares_of_the_highest_filled_state_percent": {"C 2p": 52, "N 2p": 22, "Sr 4d": 18, "B 2p": 4, "Cl 3p": 2, "the rest": 2}, "shares_of_the_lowest_empty_state_percent": {"Sr 4d": 92, "C 2p": 1, "B 2p": 1, "the rest": 5}}, "structure": {"cell": {"a": 14.617, "b": 4.073, "c": 11.674}, "sites": [["Sr", "4c", 0.1111, 0.25, 0.1325], ["Sr", "4c", 0.3241, 0.25, 0.3016], ["Sr", "4c", 0.3573, 0.25, 0.9381], ["B", "4c", 0.2557, 0.25, 0.6089], ["C", "4c", 0.2849, 0.25, 0.7265], ["N", "4c", 0.2426, 0.25, 0.4935], ["Cl", "4c", -0.0028, 0.25, 0.3603], ["Cl", "4c", 0.0435, 0.25, 0.8915]], "relaxed_in": "r²SCAN", "starting_structure": "a calculated one from the Materials Project"}, "ground_state": {"method": "r²SCAN", "program": "our DFT code", "energy_above_hull_meV_per_atom": 0, "magnetic_order": "none"}, "notes_on_the_results": {"notes": ["What a shell has below the lowest energy that is counted, as in the 2s bands of N, O and F, is left out, so its count can be short. That limit may run through a band here, so the marks and centres of B 2p may depend on it."]}, "run_times": {"this_property": ["Our DFT code, r²SCAN single point with density of states, 2 runs (32 atoms, 54 k-points, 280-point k-mesh for the density of states): 96 to 97 s each on 16 vCPUs (AMD EPYC).", "Of these, the runs added for the analysis of the shells (methods run: r²SCAN) used 26 vCPU-minutes.", "Of these, the runs added for the analysis of the band edges (methods run: r²SCAN) used 26 vCPU-minutes.", "A calculation may also rest on runs that weren't added for it."]}}